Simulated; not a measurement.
{"formula": "Y8SiAs4S3", "space_group": "R-3m", "property": "surface energy and work function", "of": {"face": "(0 0 0 1)", "terminations": ["half a plane of Y, with SiS3 at 1.64 Å beneath it as cut", "half a plane of Y, with 4 As at 1.65 Å beneath it as cut"]}, "method": {"name": "r²SCAN on a slab", "program": "dft", "known_error": "In our r²SCAN tests, work functions were 0.2 eV too low on average and up to 0.7 (37 faces of 16 crystals), and five elements' mean surface energies within 21% of measurement; compounds' are untested."}, "notes": ["The surface stress is rough: in our test on one face of a metal, it went from 0.8 to 1.9 N/m with the mesh and the thickness.", "The cut leaves half of one plane on each side, and a face that ends in a whole plane can have very different values.", "The cut breaks 10.5 Y–As (2.86 to 2.89 Å), 8.8 Y–S (2.87 to 2.88 Å) and 1.8 Y–Si (2.84 Å) bonds per nm², for the two new faces together.", "The slab's two sides differ, so its energy and stress are their means, and any pair of numbers is in the order of the terminations.", "The slab is bare and stoichiometric. A learned potential (PET-OMat) chose its cut and starting positions, from which r²SCAN relaxed it, with its middle held. A reconstruction may have been missed, and no other thickness was tried."], "values": {"mean_surface_energy_J_per_m2": 1.69, "work_function_eV": [2.62, 2.15], "mean_tensile_surface_stress_averaged_over_directions_N_per_m": -0.5, "outer_atoms_move_out_from_slab_middle_A": [{"Y": -0.36}, {"Y": -0.39}]}, "structure": {"cell": {"a": 8.109, "c": 19.811}, "sites": [["Y", "6c", 0, 0, 0.249], ["Y", "18h", 0.1651, 0.8349, 0.0826], ["Si", "3a", 0, 0, 0], ["As", "3b", 0, 0, 0.5], ["As", "9d", 0.5, 0, 0.5], ["S", "9e", 0.5, 0, 0]], "relaxed_in": "r²SCAN", "starting_structure": "a calculated one from the Alexandria database", "slab": {"atoms": 32, "thickness_A": 13.2, "surface_cell": {"a": 8.11, "b": 8.11, "gamma": 120.0}}}, "ground_state": {"method": "r²SCAN", "program": "dft", "energy_above_hull_meV_per_atom": 11, "magnetic_order": "none"}, "notes_on_the_results": {"notes": ["Another cut of this face gives 2.0 J/m², as the mean of its two sides."]}, "run_times": {"this_property": ["The learned potential PET-OMat, first guess at the structure, which DFT may not use (16 atoms): 12 s on 4 vCPUs (AMD EPYC).", "The learned potential PET-OMat, screening and relaxations of candidate slabs, 3 runs (at most 112 atoms): from 23 s (1 face) to 75 s (12 faces) on 16 vCPUs (Intel Xeon), summing to 2.0 min.", "r²SCAN relaxation in a fixed cell, 5 runs (32 atoms, 25 k-points, cell with vacuum): from 48 s to 2.5 min (both of those: 6 steps) on 16 vCPUs, summing to 7.6 min.", "r²SCAN single point, 8 runs: from 15 s (16 atoms, 490 k-points) to 2.5 min (32 atoms, 49 k-points, cell with vacuum) on 16 vCPUs, summing to 8.1 min.", "Together these used 4.7 vCPU-hours.", "These runs were for 5 cuts of its faces together."]}}